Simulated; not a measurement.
{"formula": "KNaCd2Br6", "space_group": "R3", "property": "electric field gradients and quadrupole couplings", "method": {"name": "r²SCAN+rVV10", "program": "dft", "known_error": "In our tests on 74 crystals, 83 quadrupole couplings of various elements lay typically 10% from the measured ones, and within 25% four times in five, though small ones can be far off."}, "notes": ["The gradients are for atoms at rest. Vzz is the tensor's principal value of largest size. A coupling is the size of eQVzz/h, for the isotope's tabulated quadrupole moment Q (Stone, IAEA, INDC(NDS)-0833, 2021). A site's number counts its element's sites in the structure's order.", "The remaining notes are on the crystal's structure and ground state.", "The gap of a halide in r²SCAN+rVV10 is typically 25 to 35% too narrow, by our tests."], "values": {"sites": {"K": {"Vzz_1e21_V_per_m2": 1.35, "asymmetry": 0.0, "isotope": "39K", "quadrupole_coupling_size_MHz": 1.97, "highest_NQR_line_MHz": 0.987}, "Na": {"Vzz_1e21_V_per_m2": 0.23, "asymmetry": 0.0, "isotope": "23Na", "quadrupole_coupling_size_MHz": 0.571, "highest_NQR_line_MHz": 0.286}, "Cd1": {"Vzz_1e21_V_per_m2": 0.71, "asymmetry": 0.0}, "Cd2": {"Vzz_1e21_V_per_m2": 0.72, "asymmetry": 0.0}, "Br1": {"Vzz_1e21_V_per_m2": 21.6, "asymmetry": 0.48, "Vzz_axis": "at 16° to its shortest bond (to Cd)", "isotope": "79Br", "quadrupole_coupling_size_MHz": 161, "highest_NQR_line_MHz": 83.8}, "Br2": {"Vzz_1e21_V_per_m2": 24.2, "asymmetry": 0.06, "Vzz_axis": "at 13° to its shortest bond (to Cd)", "isotope": "79Br", "quadrupole_coupling_size_MHz": 181, "highest_NQR_line_MHz": 90.5}}}, "structure": {"cell": {"a": 7.432, "c": 18.813}, "sites": [["K", "3a", 0, 0, 0], ["Na", "3a", 0, 0, 0.4803], ["Cd", "3a", 0, 0, 0.2741], ["Cd", "3a", 0, 0, 0.7809], ["Br", "9b", 0.0062, 0.381, 0.5343], ["Br", "9b", 0.0109, 0.5942, 0.0363]], "relaxed_in": "r²SCAN+rVV10", "starting_structure": "a calculated one from the Alexandria database"}, "ground_state": {"method": "r²SCAN+rVV10", "program": "dft", "energy_above_hull_meV_per_atom": 57, "magnetic_order": "none"}, "notes_on_the_results": {"notes": ["By Löwdin's projections, Br1's p orbital along the axis of Vzz holds 1.80 electrons, and the two across it 1.94 each on average; Br2's p orbital along the axis of Vzz holds 1.80 electrons, and the two across it 1.95 each on average. These counts move charge from anions to cations, so they compare only between sites with like neighbours, and to about 0.03 electron. In our tests an imbalance of under 0.2 electron followed the gradient poorly."]}, "run_times": {"this_property": ["r²SCAN+rVV10 single point with electric field gradients (10 atoms, 5×5×5 k-mesh): 29 s on 4 vCPUs (Intel Xeon).", "r²SCAN+rVV10 single point (10 atoms, 5×5×5 k-mesh): 43 s on 4 vCPUs (Intel Xeon).", "Together these used 4.8 vCPU-minutes."]}}